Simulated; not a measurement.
{"formula": "BaCrS2", "space_group": "P4/nmm", "property": "effective masses", "method": {"name": "HSE06 without spin–orbit coupling or phonons, as the bare bands' conductivity masses, averaged over each edge's carriers at 300 K", "program": "dft", "known_error": "We have no test on magnets, and in our tests on 15 crystals without moments and with gaps over 1 eV, HSE06's electron masses were typically 10% from the measured ones, while holes' are less sure."}, "notes": ["The masses are averaged over any magnetic domains, with the moments held in their order, which a real crystal may have lost at 300 K.", "Holes at 300 K, from the DFT code's levels in HSE06, without spin–orbit coupling, which isn't set up here for magnets. The sums are on a k-mesh of 3,200 points, which is filled where there are carriers. HSE06's levels were found at 127 distinct points, and give a gap of 1.14 eV.", "HSE06 can open a false gap in a magnetic chalcogenide, pnictide or intermetallic compound of V, Cr, Fe, Co or Ni that is really a metal, or make a real gap far too wide: in one of our tests three times the measured one.", "The remaining notes are on the crystal's structure and ground state.", "r²SCAN can give a metal moments that are too large, or that the real one lacks, and can choose the wrong order.", "r²SCAN puts the magnetic metals Cr, Fe and Co too low in energy beside many of their compounds, so this crystal's energy above the hull may be too high."], "caution": "Some of these results are doubtful; see the notes after them.", "values": {"electron_mass_mₑ": 1.1, "electron_mass_in_the_lightest_direction_mₑ": 0.72, "electron_mass_in_the_heaviest_direction_mₑ": "over 50", "electron_density_of_states_mass_mₑ": 2.4, "effective_density_of_conduction_states_at_300_K_per_cm3": 9.5e+19, "hole_mass_mₑ": 2.2, "hole_mass_in_the_lightest_direction_mₑ": 1.7, "hole_mass_in_the_heaviest_direction_mₑ": 4.6, "hole_density_of_states_mass_mₑ": 1.7, "effective_density_of_valence_states_at_300_K_per_cm3": 5.7e+19}, "structure": {"origin_choice": 2, "cell": {"a": 4.615, "c": 9.147}, "sites": [["Ba", "2c", 0.25, 0.25, 0.3114], ["Cr", "2c", 0.25, 0.25, 0.9158], ["S", "2a", 0.75, 0.25, 0], ["S", "2c", 0.25, 0.25, 0.6512]], "relaxed_in": "r²SCAN", "starting_structure": "a measured one from the Crystallography Open Database"}, "ground_state": {"method": "r²SCAN", "program": "dft", "energy_above_hull_meV_per_atom": 14, "magnetic_order": "antiferromagnetic", "kind_of_order_is_decided_in_this_method": false}, "notes_on_the_results": {"notes": ["Electrons at 300 K, from the DFT code's levels in HSE06, without spin–orbit coupling, which isn't set up here for magnets. The sums are on a k-mesh of 6,272 points, which is filled where there are carriers. HSE06's levels were found at 713 distinct points, and give a gap of 1.14 eV.", "Over all their valleys, the conductivity mass is 0.72 mₑ in the ab plane and 260 along c, with a harmonic mean of 1.08. The density-of-states mass is 2.43 mₑ, and so the complexity factor is 3.4, which is that mass over the conductivity mass's harmonic mean in all three directions, both unrounded, to the power 3/2. Somewhere among the calculated states within 0.1 eV of the edge and the valleys within 0.2 eV, the band meets the next of its spin.", "A mass over 50 mₑ is only rough.", "HSE06 can misplace one valley against another by 0.1 eV. The assured values, the least that are left with any one moved that far, though none beyond 0.2 eV is moved towards the edge, are 1.23 mₑ for the density-of-states mass and 1.4 for the complexity factor. With such a move either way, of the farther valleys too, or with none, the conductivity mass is estimated at 0.66 to 0.76 mₑ in whichever direction is then lightest, and 160 to 410 in the heaviest.", "The magnetic cell is twice as large as the crystal's primitive cell. That folds the bands, so the next band can be the same one, brought from another wavevector.", "Over all their valleys, the conductivity mass is 1.70 mₑ in the ab plane and 4.59 along c, with a harmonic mean of 2.15. The density-of-states mass is 1.74 mₑ, and so the complexity factor is 0.7, which is that mass over the conductivity mass's harmonic mean in all three directions, both unrounded, to the power 3/2. Among the calculated states within 0.1 eV of the edge, the next band of its spin lies at least 0.83 eV lower at the same wavevector.", "The remaining notes are on the crystal's structure and ground state.", "The crystal's relaxation began in space group Pmmn with 8 atoms in the primitive cell, and ended within 0.03 Å of the higher symmetry of space group P4/nmm.", "The magnetic order is undecided, since the lowest states are too close to rank with confidence.", "The ground state's bands, in r²SCAN, touch or overlap only slightly, and that functional can close a real gap."]}, "run_times": {"this_property": ["HSE06 single point with band energies, 114 runs (16 atoms, 36 k-points, spin-polarised): from 6.6 min (bands at 2 k-points) to 20 min (bands at 8 k-points) on 16 vCPUs, summing to 22 h."]}}